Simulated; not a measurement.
{"series": "Al(CH3)3* → Al(CH3)2* + CH3* on Al₃Ti(110)", "what_changes": "the layer that covers the face", "about": "These values are gathered from the members' own records, and the series may have further members that aren't given here. A pair of members is compared in the methods that have both. The methods disagree on it if two put it in opposite orders, each by more than any stated margin, and it's otherwise too close to tell if one is within that margin. Signs are counted likewise. A percentage is null where the mean size is within the margin. Agreement between methods doesn't show that they're right.", "quantities": [{"quantity": "the top above the free molecule, in eV", "methods_and_checks": ["Plane-wave PAW DFT. rev-vdW-DF2 made the structures and vibrations, from starts that learned potentials proposed, and r²SCAN+rVV10, optB88-vdW and RPBE are single points on those structures. optB88-vdW is close kin to rev-vdW-DF2, so their agreement shows little. RPBE has no dispersion, so it binds large fragments too weakly, to the slab and to each other. A star marks what is adsorbed. Energies are electronic, with no zero-point energy unless they say so. PET-MAD ran with D3 dispersion. A covered cell keeps its whole layer, and no barrier to getting through that is counted. Against 15 barriers of small molecules on Ru, Rh, Ir and NiAl, derived from measurements (three are those of functionals that match molecular beams, one of them RPBE), the mean absolute error was 0.41 eV (46% of the mean size) in rev-vdW-DF2, 0.50 (55%) in r²SCAN+rVV10, 0.35 (39%) in optB88-vdW and 0.16 (18%) in RPBE. On average rev-vdW-DF2 put the 7 from the gas 0.56 eV (77%) too low, the 5 splittings on the surface 0.29 eV (31%) too low and the 3 recombinations 0.28 eV (22%) too high. In rev-vdW-DF2, 29 differences between them of over 0.2 eV (0.87 on average) were 58% off, and 86% had the right sign. So rev-vdW-DF2 missed our pass mark (0.2 eV and 25%, with differences under 50% off and 85% right in sign). RPBE met it. Trends between faces are barely tested. No measured case had a halogen, a precursor or a large ligand, or was on Mo or a silicide. That check is of clean faces. Among spectators only two values were checked, water's binding among O on Ru and CO's barrier to burning among O on Rh (with 0.44 of a layer, against the measured 0.5), and the mean absolute error was 0.18 eV (20% of the mean size) in rev-vdW-DF2, 0.33 (37%) in r²SCAN+rVV10, 0.18 (21%) in optB88-vdW and 0.27 (30%) in RPBE. These are too few for a pass."], "members": [{"member": "CH3CH(CH3)O*, 5 in the cell, or 3.6 a nm²", "note": "Its own record lists doubts. ", "rev-vdW-DF2": 0.25, "r²SCAN+rVV10": 0.07, "optB88-vdW": 0.08, "RPBE": 2.15}, {"member": "N(CH3)2*, 5 in the cell, or 3.6 a nm²", "note": "On the lowest proposed path DFT found no saddle, and its start relaxed straight to the products. Its own record lists doubts. ", "rev-vdW-DF2": 0.49, "r²SCAN+rVV10": 0.4, "optB88-vdW": 0.37, "RPBE": 1.93}, {"member": "I*, 9 in the cell, or 6.4 a nm²", "note": "Its own record lists doubts. ", "rev-vdW-DF2": 0.45, "r²SCAN+rVV10": 0.53, "optB88-vdW": 0.4, "RPBE": 1.53}, {"member": "Br*, 12 in the cell, or 8.6 a nm²", "note": "Its own record lists doubts. ", "r²SCAN+rVV10": 0.24, "optB88-vdW": 0.15, "RPBE": 1.35}, {"member": "F*, 21 in the cell, or 15.0 a nm²", "note": "The saddle's mode hardly changes the reacting Al–C distance, so it's mainly another motion, such as a turn, a slide or an approach to the slab. Its own record lists doubts. ", "rev-vdW-DF2": -0.13, "r²SCAN+rVV10": -0.31, "optB88-vdW": -0.3, "RPBE": 0.7}, {"member": "Al*, 24 in the cell, or 17.1 a nm²", "note": "Its own record lists doubts.", "rev-vdW-DF2": -0.53, "r²SCAN+rVV10": -0.41, "optB88-vdW": -0.68, "RPBE": 0.25}, {"member": "Ti*, 25 in the cell, or 17.9 a nm²", "note": "In DFT a rough band between a minimum of the reactants and one of the products showed no saddle above both, so the top is the highest minimum on it. Its own record lists doubts.", "rev-vdW-DF2": -3.19, "r²SCAN+rVV10": -3.57, "optB88-vdW": -3.06, "RPBE": -1.85}]}]}